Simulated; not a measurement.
{"formula": "Sc2Ni6Al", "space_group": "P-3m1", "property": "electric field gradients and quadrupole couplings", "method": {"name": "r²SCAN", "program": "our DFT code", "known_error": "In our tests on 74 crystals, 83 quadrupole couplings of various elements lay typically 10% from the measured ones, and within 25% four times in five, though small ones can be far off."}, "notes": ["The gradients are for atoms at rest. Vzz is the tensor's principal value of largest size. A coupling is the size of eQVzz/h, for the isotope's tabulated quadrupole moment Q (Stone, IAEA, INDC(NDS)-0833, 2021).", "The gradient at Ni is less sure than the known error says. In our repeats of gradients over 0.3 × 10²¹ V/m² that passed our other checks, our DFT code's and VASP's sizes differed by over a quarter at 17 of 48 sites of Ni and 12 of 44 of Ir, against 4% of all others."], "caution": "Some of these results are doubtful; see the notes after them.", "structure": {"cell": {"a": 5.038, "c": 5.397}, "sites": [["Sc", "2d", "1/3", "2/3", 0.162], ["Ni", "6i", 0.1751, 0.8249, 0.6715], ["Al", "1a", 0, 0, 0]], "relaxed_in": "r²SCAN", "starting_structure": "a calculated one from the Alexandria database"}, "values": {"sites": {"Sc": {"Vzz_1e21_V_per_m2": 1.1, "asymmetry": 0.0, "isotope": "45Sc", "quadrupole_coupling_size_MHz": 5.83, "highest_NQR_line_MHz": 1.25}, "Ni": {"Vzz_1e21_V_per_m2": -2.73, "asymmetry": 0.04, "isotope": "61Ni", "quadrupole_coupling_size_MHz": 10.7, "highest_NQR_line_MHz": 5.34}, "Al": {"Vzz_1e21_V_per_m2": -2.13, "asymmetry": 0.0, "Vzz_axis": "along c", "isotope": "27Al", "quadrupole_coupling_size_MHz": 7.56, "highest_NQR_line_MHz": 2.27}}}, "ground_state": {"method": "r²SCAN", "program": "our DFT code", "energy_above_hull_meV_per_atom": 81, "magnetic_order": "none"}, "notes_on_the_results": {"notes": ["By Löwdin's projections, Al's p orbital along the axis of Vzz holds 0.93 electrons, and the two across it 0.91 each on average. These counts move charge from anions to cations, so they compare only between sites with like neighbours, and to about 0.03 electron. In our tests an imbalance of under 0.2 electron followed the gradient poorly.", "At Sc and Ni, a coarser mesh of k-points may change the gradient by up to a quarter, or by 0.04 × 10²¹ V/m² where it is small."]}, "run_times": {"this_property": ["Our DFT code, r²SCAN single point with electric field gradients, 2 runs (9 atoms): 12 s (1,764 k-points) and 23 s (3,840 k-points) on 16 vCPUs (AMD EPYC).", "Our DFT code, r²SCAN single point (9 atoms, 900 k-points): 41 s on 4 vCPUs (Intel Xeon).", "Together these used 12 vCPU-minutes."]}}